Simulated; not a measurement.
{"formula": "Pb4VSb3O13", "space_group": "Cm", "property": "effective masses", "method": {"name": "r²SCAN+U without spin–orbit coupling or phonons, as the bare bands' conductivity masses, averaged over each edge's carriers at 300 K", "program": "The DFT code and BoltzTraP2 26.3.1", "known_error": "Our tests don't cover masses that fail their checks, or that are from a gap under 0.1 eV."}, "notes": ["Values are capped at 50 mₑ. A heavier mass is only rough, and the interpolation's noise can make it far too light.", "These masses can depend strongly on the U, and with the same U two codes differed by a quarter in one of our tests. Real carriers in such a crystal may hop as small polarons, which are left out.", "The remaining notes are on the crystal's structure and ground state.", "In our tests on oxides, the gap in r²SCAN with a U missed measured ones by 0.5 eV on average, and was about as often too wide as too narrow.", "r²SCAN+U can choose the wrong magnetic order, or give one to a crystal that really has none.", "With a U, an order of the d orbitals can distort a crystal far more than it really does."], "caution": "Some of these results are doubtful; see the notes after them.", "values": {"electron_mass_mₑ": null, "hole_mass_mₑ": null}, "structure": {"cell": {"a": 12.77, "b": 7.448, "c": 7.435, "beta": 124.81}, "sites": [["Pb", "2a", 0, 0, 0], ["Pb", "2a", 0.0026, 0, 0.4964], ["Pb", "4b", 0.247, 0.2472, 0.4947], ["V", "2a", 0.5005, 0, 0.9972], ["Sb", "2a", 0.5003, 0, 0.4998], ["Sb", "4b", 0.2498, 0.2506, 0.998], ["O", "2a", 0.1779, 0, 0.9251], ["O", "2a", 0.4287, 0, 0.6705], ["O", "2a", 0.5747, 0, 0.3315], ["O", "2a", 0.8197, 0, 0.0695], ["O", "2a", 0.8761, 0, 0.6209], ["O", "4b", 0.1232, 0.3036, 0.6808], ["O", "4b", 0.1278, 0.3051, 0.0699], ["O", "4b", 0.372, 0.1993, 0.9242], ["O", "4b", 0.3761, 0.1983, 0.3186]], "relaxed_in": "r²SCAN+U (U = 1 eV on V)", "starting_structure": "a guess, made by putting other elements into another crystal's structure, and relaxing or resizing it with learned potentials"}, "ground_state": {"method": "r²SCAN+U", "program": "dft", "energy_above_hull_meV_per_atom": 0, "magnetic_order": "antiferromagnetic", "kind_of_order_is_decided_in_this_method": false}, "notes_on_the_results": {"notes": ["Carrier masses, by BoltzTraP2 on the DFT code's bands in r²SCAN+U without spin–orbit coupling, whose gap is 0.07 eV. They are averaged over the carriers in all of a band edge's valleys at 300 K, with one relaxation time. The figures in these notes are only a guide, and aren't given as values.", "Electrons: 0.30 mₑ along [10−1] and 0.33 across that direction, with a harmonic mean of 0.32. Their density-of-states mass, with all bands and valleys, is 0.31 mₑ. At the edge's own wavevector, the next band of its spin lies 1.55 eV higher. Among the states within 0.1 eV of the edge, that vertical distance falls to about 1.32 eV.", "Holes: 1.54 mₑ at 19° from the normal to the ab plane, 1.86 along b and 200 at 19° from a, with a harmonic mean of 2.52. Their density-of-states mass, with all bands and valleys, is 2.85 mₑ. At the edge's own wavevector, the next band of its spin lies 0.38 eV lower. Among the states within 0.1 eV of the edge, that vertical distance falls to about 0.28 eV.", "The magnetic cell is twice as large as the crystal's primitive cell. That folds the bands, so the next band can be the same one, brought from another wavevector.", "With a gap under 0.1 eV the masses are unsure, since a slight error in the levels could close it, or change a light mass greatly.", "The remaining notes are on the crystal's structure and ground state.", "The crystal's structure is within 0.1 Å of space group R3m.", "The crystal's relaxation began in space group R3m with 21 atoms in the primitive cell, and didn't keep that symmetry.", "The magnetic order is undecided, since the lowest states are too close to rank with confidence."]}, "run_times": {"this_property": ["r²SCAN+U single point with band energies, 6 runs (42 atoms, 192 k-points, spin-polarised): from 4.7 min (bands at 133 k-points) to 15 min (bands at 320 k-points) on 16 vCPUs (Intel Xeon), summing to 51 min.", "BoltzTraP2, band interpolation and Boltzmann transport (42 atoms, 6 bands, 343 irreducible k-points): 12 s on 4 vCPUs (AMD EPYC).", "Together these used 14 vCPU-hours."]}}